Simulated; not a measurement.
{"formula": "NaUS3", "space_group": "P2_1/m", "property": "electric field gradients and quadrupole couplings", "method": {"name": "r²SCAN+rVV10", "program": "dft", "known_error": "In our tests on 74 crystals, none a known magnet or with a U, 83 quadrupole couplings lay typically 10% from the measured ones, but small ones can be far off, and in four salts with nearly degenerate d orbitals Fe's Mössbauer splittings were mostly 1.6 to 3 times too large."}, "notes": ["The gradients are for atoms at rest. Vzz is the tensor's principal value of largest size. A coupling is the size of eQVzz/h, for the isotope's tabulated quadrupole moment Q (Stone, IAEA, INDC(NDS)-0833, 2021). A site's number counts its element's sites in the structure's order.", "Spin–orbit coupling is left out, which can move the gradients at and beside U. In our tests it moved some heavy elements' by next to nothing, and Bi's in Bi₂Se₃ by over half.", "The gradients are those of the magnetic state, whose order, uneven filling of the orbitals or slight distortion can give a site a gradient or an asymmetry that the structure's symmetry forbids. Where it makes a site's atoms differ, the largest is given. An NQR line leaves out the hyperfine field of that order, which would split it.", "The remaining notes are on the crystal's structure and ground state.", "A partly filled 5f shell has several states in r²SCAN, and a calculation can end in one that is up to 0.1 eV per atom above the lowest, with another gap and another ranking of the magnetic orders.", "The ground state's moments on uranium are the spins alone, without the orbital moments that spin–orbit coupling brings. The real moments on uranium, and their order, may be quite different, or they may vanish.", "r²SCAN puts the filled 5f levels of uranium too high and the empty ones too low, so the real gap may be much wider than r²SCAN's.", "With spin–orbit coupling a gap in r²SCAN+rVV10 is usually too narrow, so it needn't be nearer the real one than the gap without.", "r²SCAN+rVV10 can choose the wrong magnetic order, or give one to a crystal that really has none."], "values": {"sites": {"Na": {"Vzz_1e21_V_per_m2": -0.124, "asymmetry": 0.18, "Vzz_axis": "towards a neighbouring S", "isotope": "23Na", "quadrupole_coupling_size_MHz": 0.312, "highest_NQR_line_MHz": 0.157}, "U": {"Vzz_1e21_V_per_m2": null}, "S1": {"Vzz_1e21_V_per_m2": 2.12, "asymmetry": 0.63, "isotope": "33S", "quadrupole_coupling_size_MHz": 3.55, "highest_NQR_line_MHz": 1.89}, "S2": {"Vzz_1e21_V_per_m2": -1.26, "asymmetry": 0.17, "isotope": "33S", "quadrupole_coupling_size_MHz": 2.12, "highest_NQR_line_MHz": 1.07}, "S3": {"Vzz_1e21_V_per_m2": 0.53, "asymmetry": 0.74, "isotope": "33S", "quadrupole_coupling_size_MHz": 0.893, "highest_NQR_line_MHz": 0.485}}}, "structure": {"cell": {"a": 6.937, "b": 4.04, "c": 9.437, "beta": 99.76}, "sites": [["Na", "2e", 0.2053, 0.25, 0.4411], ["U", "2e", 0.352, 0.25, 0.8252], ["S", "2e", 0.0167, 0.25, 0.6986], ["S", "2e", 0.5587, 0.25, 0.3323], ["S", "2e", 0.7069, 0.25, -0.003]], "relaxed_in": "r²SCAN+rVV10", "starting_structure": "a calculated one from the Alexandria database"}, "ground_state": {"method": "r²SCAN+rVV10", "program": "dft", "energy_above_hull_meV_per_atom": 132, "magnetic_order": "antiferromagnetic"}, "notes_on_the_results": {"notes": ["In 10²¹ V/m², Vzz comes out as +26.9 (asymmetry 0.08) at U. That isn't given as a value, since the f shell may be partly filled, and this calculation can't be relied on for which of its orbitals are filled."]}, "run_times": {"this_property": ["r²SCAN+rVV10 single point with electric field gradients (20 atoms, 72 k-points, spin-polarised): 85 s on 16 vCPUs (Intel Xeon)."]}}